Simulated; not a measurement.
{"formula": "SrPd3Hf4O12", "space_group": "Im-3", "property": "spin–orbit splittings at the band edges", "method": {"name": "r²SCAN with spin–orbit coupling", "program": "dft", "known_error": "In our tests on 11 semiconductors with no atom heavier than tellurium, r²SCAN's split-off energies were typically 5% under the measured ones (in Carrier and Wei, arXiv:cond-mat/0403409), while its gaps are usually too narrow, and its spin splittings have had only one test against measurement (Sakano et al., arXiv:1205.3005)."}, "notes": ["The bands, and so the gap, were made self-consistent with spin–orbit coupling, with no atom moved.", "The crystal has an inversion, which with time reversal keeps every level twofold, so no band's spins are split.", "Coordinates of k are in the reciprocal axes of the conventional cell.", "The remaining notes are on the crystal's structure and ground state.", "In our tests on compounds of Rh, Ir, Pd, Pt or Au with oxygen or a halogen, the gap in r²SCAN was typically 30 to 50% narrower than HSE06's, which may itself be too wide."], "structure": {"cell": {"a": 7.849}, "sites": [["Sr", "2a", 0, 0, 0], ["Pd", "6b", 0, 0.5, 0.5], ["Hf", "8c", 0.25, 0.25, 0.25], ["O", "24g", 0, 0.1715, 0.3007]], "relaxed_in": "r²SCAN", "starting_structure": "a calculated one from the Alexandria database"}, "values": {"r²SCAN_gap_without_the_coupling_eV": 1.49, "r²SCAN_gap_with_the_coupling_eV": 1.47, "valence_top_at": "near k = (0.25, 0, 0)", "conduction_bottom_at": "Γ", "valence_spin_splitting_meV": 0, "valence_spin_splitting_coefficient_α_eV_Å": 0, "conduction_split_off_energy_eV": 0.019, "conduction_spin_splitting_meV": 0, "conduction_spin_splitting_coefficient_α_eV_Å": 0}, "ground_state": {"method": "r²SCAN", "program": "dft", "energy_above_hull_meV_per_atom": 83, "magnetic_order": "none"}, "notes_on_the_results": {"notes": ["Without the coupling, the conduction edge at Γ is a threefold level. With it, the edge there is twofold, counting spins, and a fourfold level lies 19 meV higher, which is the split-off energy.", "Without the coupling, the valence edge isn't a threefold level that lies clear of the other bands, so it gets no split-off energy."]}, "run_times": {"this_property": ["r²SCAN+SOC single point with band energies (20 atoms, 32 k-points, with a search for the band edges over many further k-points): 13 s on 16 vCPUs (AMD EPYC)."]}}